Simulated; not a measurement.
{"formula": "FeSb2O4", "space_group": "P4_2/mbc", "property": "the optical frequencies, with the atoms that move in each", "method": {"name": "lattice dynamics at Γ, starting from the crystal as relaxed in HSEsol", "program": "our DFT code", "as_run": ["Our DFT code calculated the vibrations at Γ by perturbation theory in HSEsol, for the relaxed crystal, in its magnetic order. The force constants come from a coarser k-mesh than usual, on which soft polar vibrations come out too soft."], "in_general": "The harmonic frequencies at the zone centre of the primitive cell are calculated in the ground state's own method and magnetic order, for a metal or an insulator. They leave out the longitudinal shift, anharmonicity and the rest of the zone, so they can't show that a crystal is stable. Against 15 or more crystals' measurements, r²SCAN's and HSE06's highest frequency was typically 2 or 3% off, more if soft. Our DFT code gives the force constants, or VASP the forces on displaced atoms, from which our own scripts take them. The scripts impose the crystal's symmetry and the acoustic sum rule, and find the modes."}, "notes": ["Our DFT code calculated the vibrations at Γ by perturbation theory in HSEsol, for the relaxed crystal, in its magnetic order. The force constants come from a coarser k-mesh than usual, on which soft polar vibrations come out too soft."], "caution": "Some of these results are doubtful; see the notes after them.", "values": {"lowest_optical_vibration_at_Γ_in_cm⁻¹": null, "highest_vibration_at_Γ_without_the_longitudinal_shift_in_cm⁻¹": null}, "structure": {"cell": {"a": 8.567, "c": 5.848}, "sites": [["Fe", "4d", 0, 0.5, 0.25], ["Sb", "8h", 0.166, 0.1753, 0], ["O", "8g", 0.1785, 0.6785, 0.25], ["O", "8h", 0.1411, 0.3993, 0]], "relaxed_in": "HSEsol", "starting_structure": "a measured one from the Crystallography Open Database"}, "notes_on_the_results": {"notes": ["This tool's values are printed only as calculated, and are too unsure to count as results. It has a soft vibration that may be polar, which may need a finer k-mesh than is used for a cell of this size.", "Optical vibrations at Γ in cm⁻¹, each with the element that has the largest share of its kinetic energy: 77i (×2, 94% O), 47 (×2, 90% Sb), 48 (70% Sb), 54 (79% Sb), 69 (82% Sb), 79 (×2, 73% Sb), 80 (×2, 61% Sb), 89 (82% Sb), 91 (49% O), 107 (53% O), 114 (87% Sb), 123 (92% Sb), 124 (84% Sb), 136 (×2, 45% Fe), 137 (×2, 60% Sb), 143 (52% O), 146 (×2, 43% O), 166 (71% Sb), 173 (63% O), 180 (83% Sb), 184 (×2, 68% O), 186 (85% Sb), 188 (65% O), 199 (92% Sb), 203 (×2, 72% Fe), 211 (62% Fe), 226 (×2, 47% Fe), 242 (×2, 51% Fe), 254 (83% O), 256 (×2, 53% O), 288 (52% Fe), 310 (77% O), 311 (74% O), 314 (78% O), 330 (×2, 81% O), 350 (×2, 50% O), 350 (64% O), 368 (84% O), 389 (88% O), 398 (84% O), 413 (×2, 89% O), 445 (100% O), 476 (×2, 87% O), 482 (89% O), 483 (×2, 95% O), 497 (92% O), 525 (98% O), 542 (92% O), 586 (×2, 92% O), 592 (×2, 92% O), 597 (93% O), 597 (93% O), 614 (92% O), 632 (94% O), 638 (×2, 92% O), 683 (95% O), 720 (94% O), 723 (×2, 94% O), 724 (92% O), 762 (93% O). In a polar crystal these are the transverse frequencies.", "An imaginary frequency means that in HSEsol the crystal would distort along that vibration. Moving the atoms along the vibration at 77i cm⁻¹ would lower the space group to C2/c or P2_1/c, or further, depending on how its components are combined.", "By site, the lowest vibration's kinetic energy is 54% O2 and 40% O1.", "With an imaginary vibration, no element's frequency in step with its copies is given, nor the root mean square of all."]}, "run_times": {"this_calculation": ["Our DFT code, HSEsol DFPT Γ-point phonons with their ground state (28 atoms, 8 k-points, spin-polarised): 72 min on 32 vCPUs (AMD EPYC)."]}}